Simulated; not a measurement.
{"material": "amorphous As₂₂Ge₂₁Se₅₁S₆", "family": "infrared chalcogenide glasses", "design": {"base": "Se", "second": "Ge", "second_percent": 21, "third": "As", "third_percent": 22, "fourth": "S", "fourth_percent": 6}, "nominal_atomic_percent": {"As": 22.0, "Ge": 21.0, "S": 6.0, "Se": 51.0}, "method": "One cell of this glass, which learned potentials quenched from the melt and DFT then relaxed. One cell's values scatter about the glass's. The melts were cooled under a load, which was chosen to bring six trial glasses near their measured densities. So fast a quench leaves more disorder than a real glass has, and the composition may really crystallise or unmix. VASP then calculated the cells in r²SCAN+rVV10 at one k-point, without spin. A cell counts as relaxed if no force is over 0.15 eV/Å. A learned potential proposes how the ions follow a strain or a field, and directions in which it slides are pinned. That can leave one cell's modulus a fifth too high. The moduli are Voigt's averages, an upper bound. Neighbours are counted within 0.4 Å of the sum of their covalent radii but not across four-membered rings, and their means are over the atoms. The mean bond length averages each kind of bond's median. The formation energy is from the elements' crystals and molecules, whose runs had their own cutoff and k-meshes, with no correction. The electrons' responses are plain r²SCAN's. The spectrum is of independent electrons on a finer mesh, with the empty bands raised by HSE06's shift. Tauc's line is fitted where α is 100,000 to 400,000 per cm. The index is at 1550 nm, from that spectrum alone. The index leaves out the defects' absorption, below the Tauc gap or under 0.25 eV in r²SCAN. A nearly gapless cell's index can be a fifth from the others'.", "check_against_measurements": {"summary": "Against measurements on chalcogenide films and glasses, this method's mean error, and its root-mean-square error in a change, were: density 3% low and 4% (32 cases, and 1 with no value); Young's modulus 14% low and 20% (32 cases); index 7% high and 11% (18 cases); dielectric constant κ 4% high and 24% (8 cases, and 2 with no value); Tauc gap 22% low and 29% (27 cases). Over amorphous materials of all sorts, they were 1% high and 2% for 50 bond lengths, and 1% high and 13% for 53 coordination numbers. Between like materials the Tauc gap did no better than predicting no change. There were too few cases to judge dielectric constant κ. No formation energy or thermal conductivity was compared.", "properties": {"density": {"bar": "met", "least_change_taken_as_resolved": "10%"}, "Young's modulus": {"bar": "missed, with an error in a change of 20%, against a bar of 13% and 44% for predicting no change", "least_change_taken_as_resolved": "22%"}, "refractive index": {"bar": "missed, with an error in a change of 11%, against a bar of 3.5% and 22% for predicting no change", "least_change_taken_as_resolved": "13%"}, "mean bond length": {"bar": "missed, with an error in a change of 2.7% among films, against a bar of 2% and 22% for predicting no change", "least_change_taken_as_resolved": "4%"}, "mean coordination number": {"bar": "missed, with an error in a change of 13% (15% among films), against a bar of 10% and 69% for predicting no change", "least_change_taken_as_resolved": "17%"}}, "failed": {"Tauc gap, between like materials": "an error in a change of 29%, against a bar of 9% and 24% for predicting no change"}}, "atoms_in_the_cell": {"As": 22, "Ge": 21, "S": 6, "Se": 51}, "density_g_per_cm3": 4.151, "youngs_modulus_gpa": 17.229, "mean_coordination": 2.62, "mean_bond_length_angstrom": 2.397, "formation_energy_ev_per_atom": -0.125, "static_dielectric_constant": 13.391, "refractive_index": 2.668, "tauc_gap_ev": 1.583, "bulk_modulus_gpa": 13.861, "shear_modulus_gpa": 6.663, "electronic_dielectric_constant": 7.151, "hse06_gap_between_levels_at_gamma_ev": 1.326, "failures": [], "structure_from_the_learned_potential": {"cubic_cell_side_angstrom": 14.292, "positions_angstrom": {"As": [[5.186, 13.088, 2.632], [12.936, 1.914, 4.586], [9.541, 3.845, 5.851], [9.126, 11.035, 12.123], [13.698, 6.821, 14.147], [1.873, 7.829, 6.802], [2.581, 9.049, 4.787], [6.431, 11.091, 3.527], [8.9, 6.011, 14.238], [5.295, 7.423, 3.112], [10.64, 7.364, 6.877], [1.376, 1.438, 6.049], [10.238, 12.371, 10.24], [6.881, 3.079, 12.766], [14.257, 5.457, 8.257], [1.259, 10.567, 0.527], [0.669, 8.96, 11.156], [13.896, 6.999, 2.302], [4.841, 0.87, 10.34], [13.92, 1.296, 2.459], [2.591, 1.081, 9.034], [3.778, 12.976, 8.008]], "Ge": [[7.646, 7.635, 11.799], [2.828, 10.778, 8.649], [8.453, 13.043, 0.777], [13.807, 13.022, 9.653], [4.652, 0.178, 4.702], [10.511, 2.226, 4.197], [1.464, 13.154, 3.863], [0.423, 2.033, 11.487], [6.431, 1.041, 14.231], [10.569, 10.488, 6.574], [1.942, 8.746, 13.272], [11.753, 11.083, 14.171], [7.317, 2.77, 6.204], [12.033, 4.589, 2.172], [11.863, 3.812, 9.581], [7.231, 6.284, 6.102], [14.057, 9.432, 2.119], [3.428, 2.066, 13.402], [9.375, 1.352, 8.994], [4.221, 8.129, 10.687], [10.365, 13.434, 6.195]], "S": [[9.635, 3.543, 9.406], [12.039, 12.001, 5.854], [12.183, 12.818, 11.253], [8.05, 0.844, 1.494], [0.815, 14.154, 11.25], [10.825, 9.669, 12.717]], "Se": [[6.634, 13.036, 13.518], [8.713, 11.93, 6.964], [6.269, 1.94, 4.266], [5.941, 8.135, 5.328], [0.913, 9.872, 7.597], [7.453, 7.964, 14.123], [7.167, 4.347, 0.46], [2.065, 7.225, 10.253], [11.826, 10.257, 2.082], [11.529, 6.842, 2.673], [13.782, 13.208, 2.574], [8.465, 7.174, 7.919], [9.335, 5.963, 11.865], [2.872, 7.179, 3.329], [5.937, 4.548, 7.049], [4.224, 9.249, 12.77], [3.869, 0.009, 12.332], [7.356, 1.019, 7.804], [10.68, 13.228, 14.194], [13.598, 4.104, 3.958], [1.699, 11.163, 10.75], [5.174, 12.556, 6.162], [8.571, 11.362, 2.432], [13.045, 3.485, 7.548], [5.906, 6.468, 10.648], [0.426, 10.137, 4.291], [8.036, 9.595, 10.53], [1.794, 6.488, 13.99], [4.478, 1.735, 1.191], [14.047, 6.82, 6.265], [4.748, 9.404, 8.76], [3.175, 11.831, 2.87], [11.31, 0.659, 7.77], [12.352, 2.328, 11.353], [11.403, 9.155, 8.328], [12.754, 4.627, 14.187], [5.375, 12.88, 9.79], [5.354, 9.568, 1.988], [9.046, 0.078, 10.945], [1.145, 2.591, 13.716], [4.627, 3.718, 12.204], [10.292, 3.039, 1.975], [9.518, 0.084, 4.211], [8.583, 5.426, 4.33], [13.949, 11.541, 13.354], [10.146, 8.815, 4.993], [3.538, 2.021, 6.991], [1.104, 13.332, 6.24], [1.84, 3.222, 10.04], [2.145, 1.262, 3.685], [12.449, 6.103, 9.822]]}}, "structure_relaxed_by_dft": {"cubic_cell_side_angstrom": 14.354, "positions_angstrom": {"As": [[5.287, 12.984, 2.578], [12.999, 1.794, 4.594], [9.557, 3.828, 5.92], [9.253, 11.059, 12.14], [13.658, 6.83, 14.14], [1.862, 7.787, 6.834], [2.555, 9.02, 4.82], [6.634, 11.11, 3.613], [8.983, 6.093, 14.257], [5.338, 7.404, 3.254], [10.599, 7.362, 6.728], [1.449, 1.449, 6.009], [10.393, 12.361, 10.229], [6.908, 3.103, 12.843], [14.286, 5.451, 8.29], [1.29, 10.599, 0.586], [0.652, 9.121, 11.214], [14.035, 6.987, 2.21], [4.685, 1.006, 10.327], [13.95, 1.274, 2.428], [2.416, 1.192, 9.118], [3.614, 13.148, 8.016]], "Ge": [[7.685, 7.68, 11.753], [2.818, 10.888, 8.671], [8.527, 13.115, 0.761], [13.958, 13.138, 9.75], [4.794, 0.106, 4.545], [10.586, 2.253, 4.268], [1.559, 13.168, 3.87], [0.375, 2.107, 11.637], [6.453, 1.04, 14.295], [10.55, 10.526, 6.486], [1.904, 8.79, 13.343], [11.857, 11.118, 14.23], [7.348, 2.742, 6.264], [12.117, 4.561, 2.25], [11.892, 3.78, 9.645], [7.227, 6.254, 6.228], [14.123, 9.432, 2.11], [3.424, 2.152, 13.518], [9.437, 1.283, 8.969], [4.238, 8.271, 10.748], [10.366, 13.496, 6.164]], "S": [[9.662, 3.461, 9.484], [12.0, 12.033, 5.709], [12.279, 12.894, 11.309], [8.067, 0.834, 1.51], [0.822, 14.3, 11.42], [10.965, 9.712, 12.722]], "Se": [[6.75, 13.126, 13.512], [8.737, 11.995, 7.015], [6.061, 2.169, 4.341], [5.838, 8.073, 5.506], [0.981, 9.934, 7.53], [7.473, 8.006, 14.07], [7.353, 4.333, 0.473], [2.06, 7.446, 10.226], [11.897, 10.244, 2.059], [11.7, 6.83, 2.801], [13.954, 13.26, 2.56], [8.52, 7.237, 7.955], [9.331, 5.959, 11.876], [2.902, 7.25, 3.237], [6.053, 4.492, 7.285], [4.204, 9.3, 12.88], [3.921, 0.13, 12.4], [7.401, 0.937, 7.804], [10.759, 13.261, 14.237], [13.61, 4.034, 4.063], [1.706, 11.309, 10.799], [5.122, 12.742, 6.211], [8.706, 11.434, 2.425], [13.084, 3.443, 7.62], [5.9, 6.58, 10.601], [0.426, 10.127, 4.303], [8.218, 9.61, 10.496], [1.709, 6.474, 13.902], [4.492, 1.626, 1.224], [14.115, 6.794, 6.27], [4.815, 9.642, 8.885], [3.287, 11.727, 3.068], [11.374, 0.607, 7.755], [12.359, 2.333, 11.462], [11.5, 9.135, 8.135], [12.707, 4.633, 14.26], [5.238, 13.059, 9.784], [5.556, 9.541, 2.127], [9.074, 14.296, 10.877], [1.136, 2.69, 13.855], [4.653, 3.865, 12.439], [10.278, 3.121, 2.074], [9.439, 0.155, 4.263], [8.543, 5.431, 4.409], [14.07, 11.585, 13.438], [9.985, 8.875, 4.919], [3.5, 2.1, 7.13], [1.054, 13.405, 6.24], [1.783, 3.318, 10.176], [2.468, 1.124, 3.769], [12.447, 6.084, 9.837]]}}, "run_times": ["melt and quench on a learned NEP in LAMMPS, and an anneal on PET-MAD-S 1.6, 6 runs (100 atoms): 971 to 1,393 s each on 4 vCPUs (AMD EPYC).", "r²SCAN+rVV10 relaxation in VASP, 6 runs (100 atoms): 366 to 2,819 s each on 16 vCPUs (AMD EPYC, Intel Xeon).", "r²SCAN response to a field in VASP, 4 runs (100 atoms): 2,347 to 2,617 s each on 16 vCPUs (AMD EPYC, Intel Xeon).", "r²SCAN+rVV10 force constants in VASP, 4 runs (100 atoms): 588 to 1,333 s each on 16 vCPUs (AMD EPYC).", "r²SCAN+rVV10 elastic constants in VASP, 6 runs (100 atoms): 796 to 1,674 s each on 16 vCPUs (AMD EPYC).", "HSE06 levels in VASP, 4 runs (100 atoms): 216 to 333 s each on 16 vCPUs (AMD EPYC).", "r²SCAN optical spectrum in VASP, 4 runs (100 atoms): 454 to 892 s each on 16 vCPUs (AMD EPYC, Intel Xeon)."]}